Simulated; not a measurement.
{"formula": "Y3Ag4MnS8", "space_group": "C2/m", "property": "phonon spectrum", "method": {"name": "harmonic phonons by finite displacements in r²SCAN", "program": "Our DFT code for the forces and phonopy 4.13 for the interpolation, with our own scripts for the force constants and sums", "known_error": "In our tests of r²SCAN, 11 of 136 crystals with a measured structure had an imaginary mode, and in 7 crystals whose lowest mode was at 20i to 73i cm⁻¹, VASP's lay within 9 cm⁻¹ of it."}, "notes": ["The zone's boundary is listed only where a wave doubles the cell.", "A negative frequency is an imaginary one.", "Wavevectors q are in the reciprocal axes of the conventional cell.", "The remaining notes are on the crystal's structure and ground state.", "r²SCAN can choose the wrong magnetic order, or give one to a crystal that really has none."], "caution": "Some of these results are doubtful; see the notes after them.", "structure": {"cell": {"a": 13.088, "b": 7.788, "c": 7.978, "beta": 124.53}, "sites": [["Ag", "2a", 0, 0, 0], ["Ag", "2b", 0, 0.5, 0], ["Ag", "4f", 0.25, 0.25, 0.5], ["Y", "2c", 0, 0, 0.5], ["Y", "4e", 0.25, 0.25, 0], ["Mn", "2d", 0, 0.5, 0.5], ["S", "4i", 0.2269, 0, 0.2166], ["S", "4i", 0.2509, 0, 0.763], ["S", "8j", 0.0028, 0.2804, 0.2898]], "relaxed_in": "r²SCAN", "starting_structure": "a calculated one from the Alexandria database"}, "values": {"has_imaginary_modes": null, "highest_frequency_cm-1": 312, "optical_frequencies_at_gamma_cm-1": [-33, -26, -8, 20, 32, 34, 35, 42, 50, 56, 62, 77, 79, 85, 90, 96, 106, 108, 147, 158, 177, 184, 195, 200, 202, 203, 204, 205, 207, 209, 215, 226, 230, 233, 246, 254, 254, 263, 268, 281, 281, 284, 288, 290, 298], "frequencies_at_zone_boundary_cm-1": {"q = (1/2, 1/2, 1/2)": [-27, -16, 24, 25, 31, 33, 36, 42, 42, 48, 49, 60, 69, 75, 80, 83, 93, 97, 118, 119, 129, 134, 139, 165, 183, 198, 201, 204, 211, 215, 222, 228, 231, 232, 238, 241, 242, 250, 255, 257, 260, 265, 268, 270, 278, 283, 293, 294], "q = (1, 0, 1/2)": [-19, -19, 9, 25, 30, 33, 36, 39, 42, 44, 54, 70, 71, 74, 75, 79, 82, 83, 98, 104, 111, 138, 156, 174, 187, 198, 200, 204, 210, 212, 214, 218, 222, 227, 233, 233, 238, 240, 247, 258, 266, 272, 275, 276, 278, 283, 292, 311], "q = (1, 0, 0)": [-19, 13, 22, 24, 30, 31, 36, 40, 44, 55, 55, 57, 69, 75, 77, 84, 89, 94, 108, 122, 124, 138, 148, 166, 195, 201, 202, 206, 208, 221, 228, 229, 235, 237, 238, 238, 244, 244, 254, 254, 256, 258, 261, 272, 282, 283, 290, 296], "q = (1/2, 1/2, 0)": [-18, 11, 22, 27, 33, 33, 36, 44, 51, 53, 58, 61, 67, 68, 73, 74, 78, 86, 111, 118, 129, 133, 139, 158, 198, 198, 198, 206, 216, 217, 221, 222, 226, 229, 233, 234, 236, 239, 244, 265, 270, 270, 272, 274, 283, 287, 302, 303], "q = (0, 0, 1/2)": [-16, 7, 13, 25, 28, 30, 39, 39, 50, 56, 61, 62, 67, 68, 68, 72, 73, 79, 104, 120, 123, 135, 147, 160, 195, 199, 206, 207, 207, 212, 214, 220, 225, 226, 230, 238, 239, 245, 248, 268, 269, 270, 272, 279, 279, 280, 298, 307]}, "dispersion_cm-1": {"(ζ, 0, 0)": {"ζ = 0": [-33, -26, -8, 0, 0, 0, 20, 32, 34, 35, 42, 50, 56, 62, 77, 79, 85, 90, 96, 106, 108, 147, 158, 177, 184, 195, 200, 202, 203, 204, 205, 207, 209, 215, 226, 230, 233, 246, 254, 254, 263, 268, 281, 281, 284, 288, 290, 298], "ζ = 1/2*": [-19, 14, 22, 23, 31, 32, 34, 41, 44, 49, 58, 64, 67, 69, 75, 80, 83, 86, 90, 112, 114, 140, 154, 171, 196, 199, 204, 204, 207, 208, 212, 218, 228, 230, 230, 232, 233, 246, 253, 255, 259, 268, 268, 276, 276, 295, 296, 304], "ζ = 1": [-19, 13, 22, 24, 30, 31, 36, 40, 44, 55, 55, 57, 69, 75, 77, 84, 89, 94, 108, 122, 124, 138, 148, 166, 195, 201, 202, 206, 208, 221, 228, 229, 235, 237, 238, 238, 244, 244, 254, 254, 256, 258, 261, 272, 282, 283, 290, 296]}, "(0, ζ, 0)": {"ζ = 0": [-33, -26, -8, 0, 0, 0, 20, 32, 34, 35, 42, 50, 56, 62, 77, 79, 85, 90, 96, 106, 108, 147, 158, 177, 184, 195, 200, 202, 203, 204, 205, 207, 209, 215, 226, 230, 233, 246, 254, 254, 263, 268, 281, 281, 284, 288, 290, 298], "ζ = 1/4*": [-33, -21, 10, 14, 23, 26, 32, 35, 37, 40, 50, 57, 61, 61, 77, 77, 83, 94, 94, 107, 114, 142, 154, 170, 188, 198, 202, 202, 206, 207, 212, 213, 218, 227, 229, 234, 234, 240, 252, 255, 258, 264, 277, 280, 283, 287, 296, 302], "ζ = 1/2": [-31, -15, 25, 29, 32, 34, 37, 39, 39, 50, 50, 54, 65, 75, 78, 79, 94, 94, 109, 110, 128, 134, 146, 160, 198, 200, 202, 208, 209, 217, 218, 218, 225, 225, 235, 239, 240, 247, 257, 259, 260, 265, 271, 274, 284, 291, 293, 304], "ζ = 1": [-19, 13, 22, 24, 30, 31, 36, 40, 44, 55, 55, 57, 69, 75, 77, 84, 89, 94, 108, 122, 124, 138, 148, 166, 195, 201, 202, 206, 208, 221, 228, 229, 235, 237, 238, 238, 244, 244, 254, 254, 256, 258, 261, 272, 282, 283, 290, 296]}, "(0, 0, ζ)": {"ζ = 0": [-33, -26, -8, 0, 0, 0, 20, 32, 34, 35, 42, 50, 56, 62, 77, 79, 85, 90, 96, 106, 108, 147, 158, 177, 184, 195, 200, 202, 203, 204, 205, 207, 209, 215, 226, 230, 233, 246, 254, 254, 263, 268, 281, 281, 284, 288, 290, 298], "ζ = 1/4*": [-22, -21, 9, 16, 20, 32, 34, 36, 41, 43, 52, 55, 64, 68, 74, 75, 83, 87, 95, 110, 110, 142, 153, 170, 194, 196, 200, 201, 206, 208, 208, 214, 222, 228, 233, 235, 238, 246, 249, 256, 259, 264, 274, 277, 285, 288, 289, 310], "ζ = 1/2": [-16, 7, 13, 25, 28, 30, 39, 39, 50, 56, 61, 62, 67, 68, 68, 72, 73, 79, 104, 120, 123, 135, 147, 160, 195, 199, 206, 207, 207, 212, 214, 220, 225, 226, 230, 238, 239, 245, 248, 268, 269, 270, 272, 279, 279, 280, 298, 307]}}, "density_of_states": {"bin_width_cm-1": 20, "percent_of_modes": [2, 10, 8, 9, 6, 4, 3, 3, 2, 4, 11, 11, 8, 9, 6, 2], "percent_imaginary": 3.7}, "mean_frequency_cm-1": null, "zero_point_energy_meV_per_atom": null, "vibrational_entropy_J_per_K_mol_atoms": null, "isochoric_heat_capacity_J_per_K_mol_atoms": null}, "ground_state": {"method": "r²SCAN", "program": "our DFT code", "energy_above_hull_meV_per_atom": 55, "magnetic_order": "ferromagnetic"}, "notes_on_the_results": {"notes": ["The force constants are from frozen waves at 6 distinct wavevectors, on a superlattice that is at least 15 Å across. The softest waves were calculated again with more k-points. One more wave was calculated, where the interpolation was imaginary. 3 further waves were calculated apart, and the interpolation doesn't use them.", "With so small a gap the electrons are smeared by 0.15 eV, as a metal's are, which can put some of them across it.", "The band gap in r²SCAN is too small for Born charges, so the LO–TO splitting is left out near Γ, and the top of each band of modes may be too low. So may the highest frequency, and any gap between the bands may be too wide or not be real.", "It isn't settled whether any mode is imaginary. The lowest calculated mode is 33i cm⁻¹ at Γ. That mode's stiffness is within the calculation's noise of zero. It has 43% of its kinetic energy on Ag, 39% on Mn and 13% on S. Mn moves furthest.", "The sums over the modes don't count as values, since they need every mode to be real, which is in doubt. With every imaginary mode, which is 3.7% of all, taken as a real one of the same size, the sums over the zone give a mean frequency of 156 cm⁻¹, a zero-point energy of 29.0 meV per atom, and at 298 K an entropy of 40.1 and a heat capacity of 23.4 J/(K·mol of atoms).", "The forces are those of its calculated ferromagnetic order at 0 K.", "The dispersion's lines are in the reciprocal axes of the conventional cell, and run from Γ up to the wave that doubles the primitive cell. A point with * is interpolated, which is least sure for the lowest branches, and can make a real mode imaginary. Here the interpolation may well make the lowest modes too soft. Without the LO–TO splitting, its longitudinal modes may be too low at ζ = 0, and any interpolated point is less sure.", "The remaining notes are on the crystal's structure and ground state.", "The gap depends on the magnetic order: on the k-points of the final runs in r²SCAN, an order with opposed spins at +7.3 meV per Mn has a gap about 0.4 eV wider than the given order's.", "Calculated moments can open a gap as narrow as this crystal's in one that is really a metal, as r²SCAN's do in TaSe₂, though a real gap may also be wider."]}, "run_times": {"this_property": ["Our DFT code, r²SCAN single point, 362 runs (spin-polarised): from 15 s (16 atoms, 144 k-points) to 22 min (64 atoms, 80 k-points) on 16 vCPUs, summing to 22 h.", "phonopy, phonon spectrum and thermal properties from given force constants (16 atoms): 2 s on 4 vCPUs (AMD EPYC).", "phonopy, phonon density of states from given force constants (16 atoms): 2 s on 4 vCPUs (AMD EPYC).", "phonopy, phonon dispersion from given force constants (16 atoms): 1 s on 4 vCPUs (AMD EPYC).", "Together these used 349 vCPU-hours."]}}